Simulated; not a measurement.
{"formula": "Mn3Zn5", "space_group": "Cmmm", "property": "optical response and colour of a metal", "method": {"name": "r²SCAN", "program": "dft", "known_error": "In our tests on 21 metals, its reflectance near 633 nm missed the measured one by 4 percentage points in the median, but by 19 to 28 in copper, TiN and AuAl₂, and in an earlier test by 38 in VN."}, "notes": ["The spectrum is that of independent particles, without local fields or spin–orbit coupling. The free electrons' damping isn't calculated, but taken as 0.1 eV. The transitions between bands are smeared by 0.1 eV, and their lifetimes, which would smooth peaks and dips, are left out.", "A reflectance is a flat surface's at normal incidence, and the colour is that of its mirror reflection in daylight. They and ε are means over polarisations. The film is free-standing and has that mean ε, and the sunlight is AM1.5G. The sphere is far smaller than the wavelength, and a value for a range is a mean over photon energy.", "These are the figures of the magnetic order that is given, and can change much with that order. The plasma energy and colour can be far off if the moments are false. Its magnetic order, with its orbitals, has less symmetry than the structure, and so adds to any difference between polarisations. Domains, or warmth, would average that part out.", "The lowest plasmon is taken as the first energy at which ε₁ rises through zero with an ε₂ under 2, or under 5 if that zero is sharp. The strongest peak of energy loss can lie far higher. Over 8 eV ε₁ often grazes zero, so the plasmon can be many eV wide, and another zero could have counted. Its energy hasn't been tested against measurement.", "The remaining notes are on the crystal's structure and ground state.", "r²SCAN can give a metal moments that are too large, or that the real one lacks, and can choose the wrong order.", "r²SCAN's large moments on Mn made several metals' volumes over 5% too large in our tests."], "caution": "The crystal's structure or ground state is in some doubt; see the notes after the results.", "values": {"unscreened_plasma_energy_of_free_electrons_eV": 4.23, "least_unscreened_plasma_energy_over_polarisations_eV": 3.49, "polarisation_of_plasmon_and_onset": "along c", "lowest_plasmon_eV": 13.81, "interband_onset_eV": null, "reflectance_percent": {"450 nm": 56, "550 nm": 56, "633 nm": 62, "650 nm": 62}, "permittivity_at_633_nm": {"ε1": -6.3, "ε2": 24}, "interband_ε2": {"0.5 eV": 63, "0.75 eV": 39, "1 eV": 36, "1.25 eV": 35, "1.5 eV": 29, "2 eV": 23, "3 eV": 15, "5 eV": 7.9}, "plasmonic_quality_−ε1/ε2_at_633_nm": 0.26, "colour_CIELAB": {"L*": 80, "a*": 2, "b*": 1, "C*": 3}, "sunlight_absorbed_by_an_opaque_piece_percent": 39, "daylight_through_a_10_nm_film_percent": 21, "width_of_hyperbolic_range_eV": 0.0, "absorption_of_a_small_sphere_in_water_um2_per_um3": {"400 to 700 nm": 14, "700 to 1350 nm": 4.5}, "mean_interband_ε2_from_800_to_2500_nm": 38}, "structure": {"cell": {"a": 7.604, "b": 7.902, "c": 3.749}, "sites": [["Mn", "2a", 0, 0, 0], ["Mn", "4j", 0, 0.2543, 0.5], ["Zn", "2b", 0.5, 0, 0], ["Zn", "4e", 0.25, 0.25, 0], ["Zn", "4h", 0.246, 0, 0.5]], "relaxed_in": "r²SCAN", "starting_structure": "a calculated one from the Alexandria database"}, "ground_state": {"method": "r²SCAN", "program": "dft", "energy_above_hull_meV_per_atom": 22, "magnetic_order": "ferrimagnetic", "kind_of_order_is_decided_in_this_method": false}, "notes_on_the_results": {"notes": ["The free electrons' plasma energy is 4.23 eV (3.9 along a, 3.5 along b and 5.1 along c). The plasmon is given for light polarised along c, where the crystal conducts best. That polarisation's ε₁ first rises through zero at 1.49 eV, but with an ε₂ of 22 that is too damped to count as a plasmon. The lowest zero that is sharp, or has little loss, is the plasmon at 13.81 eV.", "For light polarised along c, the ε₂ of the transitions between bands is already over 1 at 0.3 eV, the lowest energy that is looked at, so no onset is given. A clear window, in which it stays under 1 just above the plasmon, is looked for only where the plasmon lies under 5 eV.", "At 633 nm, depending on the polarisation, it reflects 63% along a, 62% along b and 61% along c, a contrast of 2 points.", "The absorption of a small sphere of it in water has no strong, clear peak between 0.5 and 5 eV, but rises to 68 μm² per μm³ by 5 eV. The sphere's plasmon needs ε₁ near −3.5 and a small ε₂.", "From 0.81 eV to 1.77 eV, ε₁ is negative for one polarisation and positive for another. But to count as hyperbolic it has to be larger in size than ε₂ in both, and no such range is 0.05 eV wide. Within that stretch it comes nearest at 1.07 eV, where ε is 3.7 + 48i along a, 8.7 + 37i along b and −13 + 27i along c.", "The remaining notes are on the crystal's structure and ground state.", "The magnetic order is undecided, since the lowest states are too close to rank with confidence.", "A non-collinear magnetic order, of which none was calculated, is likely to be lower.", "In its magnetic order, a distortion shifts atoms by up to 0.05 Å, which is averaged out in the structure that is given."]}, "run_times": {"this_property": ["r²SCAN single point with independent-particle optics (8 atoms, 800 k-points, 200-point k-mesh for the optics, 107 bands, k·p interpolation between the k-points, spin-polarised): 49 s on 16 vCPUs (AMD EPYC)."]}}